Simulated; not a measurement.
{"formula": "LaMoN3", "space_group": "P2_1/m", "property": "band gap", "method": {"name": "HSE06, without phonons or spin–orbit coupling, but for the values that name the coupling", "program": "dft", "known_error": "In our tests on 150 semiconductors to which it gave 1 to 4 eV, HSE06 missed the measured gap by 0.3 eV on average, and was up to about 1 eV too narrow in ionic ones."}, "notes": ["HSE06's band edges were sought on its k-mesh, at points where the ground state's bands lie at or near their edges, and where its own levels pointed to a narrower gap. So a place that symmetry doesn't fix is usually taken from those bands, and is only rough.", "Coordinates of k are in the reciprocal axes of the conventional cell."], "values": {"band_gap_eV": 2.33, "gap_type": "indirect, but nearly direct", "valence_top_at": "near k = (0.3, 0.3, −0.52)", "conduction_bottom_at": "Γ", "least_direct_gap_eV": 2.35, "least_direct_gap_at": "Γ", "band_gap_with_spin_orbit_eV": 2.33}, "structure": {"cell": {"a": 5.816, "b": 3.893, "c": 7.88, "beta": 109.04}, "sites": [["La", "2e", 0.2452, 0.25, 0.191], ["Mo", "2e", 0.1437, 0.25, 0.6679], ["N", "2e", 0.0403, 0.25, 0.865], ["N", "2e", 0.4653, 0.25, 0.734], ["N", "2e", 0.9753, 0.25, 0.3901]], "relaxed_in": "r²SCAN", "starting_structure": "a calculated one from the Materials Project"}, "ground_state": {"method": "r²SCAN", "program": "dft", "energy_above_hull_meV_per_atom": 31, "band_gap_eV": 1.65, "magnetic_order": "none"}, "notes_on_the_results": {"notes": ["Spin–orbit coupling doesn't change the gap in r²SCAN on this structure, and so is taken not to change HSE06's.", "The remaining notes are on the crystal's structure and ground state.", "The crystal lies 31 meV per atom above another structure of this formula, one from the Materials Project in space group C2/c."]}, "run_times": {"this_property": ["HSE06 single point with band energies (10 atoms, 60 k-points, bands at 4 k-points): 15 s on 16 vCPUs (AMD EPYC).", "r²SCAN+SOC single point with band energies (10 atoms, 60 k-points, with a search for the band edges over many further k-points): 10 s on 16 vCPUs (AMD EPYC).", "Together these used 6.7 vCPU-minutes.", "Of these, the runs added for a study of the band edges with spin–orbit coupling (methods run: r²SCAN+SOC) used 2.7 vCPU-minutes.", "A calculation may also rest on runs that weren't added for it."]}}